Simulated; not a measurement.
{"formula": "VPd3Pt", "space_group": "Cmcm", "property": "plasma frequency and Fermi velocity", "method": {"name": "r²SCAN", "program": "The DFT code and BoltzTraP2 26.3.1", "known_error": "In our tests on 28 metals, its plasma frequencies missed the measured ones by 13% in the median and were mostly too high, most of all in the magnets Fe and FeSn, at 1.7 and 2.6 times the measured."}, "notes": ["BoltzTraP2 interpolated the bands from 8514 irreducible k-points. The sums over the Fermi surface are at 300 K, without spin–orbit coupling, averaged over magnetic domains. The plasma frequency is Drude's, unscreened. All electrons are taken to have one mean free path λ, which isn't calculated. Correlations that make electrons heavier are left out.", "These are the figures of the magnetic order that is given, and can change much with that order.", "The remaining notes are on the crystal's structure and ground state.", "r²SCAN can give a metal moments that are too large, or that the real one lacks, and can choose the wrong order."], "values": {"plasma_frequency_eV": 3.29, "rms_fermi_velocity_1e5_m_per_s": 2.65, "resistivity_times_mean_free_path_1e-16_ohm_m2": 13.0, "lowest_plasma_frequency_eV": 2.4, "highest_plasma_frequency_eV": 3.82, "resistivity_times_mean_free_path_along_best_axis_1e-16_ohm_m2": 9.87, "resistivity_times_mean_free_path_along_worst_axis_1e-16_ohm_m2": 23.4}, "structure": {"cell": {"a": 3.877, "b": 19.63, "c": 3.852}, "sites": [["V", "4c", 0, 0.1509, 0.25], ["Pd", "4c", 0, 0.551, 0.25], ["Pd", "4c", 0, 0.7505, 0.25], ["Pd", "4c", 0, 0.9466, 0.25], ["Pt", "4c", 0, 0.3507, 0.25]], "relaxed_in": "r²SCAN", "starting_structure": "a calculated one from the Alexandria database"}, "ground_state": {"method": "r²SCAN", "program": "dft", "energy_above_hull_meV_per_atom": 15, "magnetic_order": "antiferromagnetic"}, "notes_on_the_results": {"notes": ["The plasma frequency is 3.82 eV along a, 3.49 along c and 2.40 along b, with a root mean square of 3.29. On their own k-mesh, these sums have 0.87 states per eV and atom at the Fermi level.", "The resistivity times λ is 9.87 × 10⁻¹⁶ Ω m² along a, 11.6 along c and 23.4 along b, with a harmonic mean of 13.0."]}, "run_times": {"this_property": ["r²SCAN single point with band energies, 65 runs (20 atoms, 324 k-points, spin-polarised): from 93 s (bands at 141 k-points) to 2.6 min (bands at 237 k-points) on 16 vCPUs (AMD EPYC), summing to 2.2 h.", "BoltzTraP2, band interpolation and Boltzmann transport, 4 runs (20 atoms, 34 bands): from 8 s (141 irreducible k-points) to 76 s (2,927 irreducible k-points) on 4 vCPUs (AMD EPYC), summing to 1.8 min.", "BoltzTraP2, band interpolation and Boltzmann transport (20 atoms, 34 bands, 8,514 irreducible k-points): 3.4 min on 32 vCPUs (AMD EPYC).", "Together these used 38 vCPU-hours."]}}